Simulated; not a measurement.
{"formula": "Y2NiPt4Ge3", "space_group": "P-4m2", "property": "relaxed structure and formation energy", "method": {"name": "r²SCAN", "program": "our DFT code", "known_error": "On alloys and other crystals with few anions or none in our tests, it missed measured formation enthalpies by 0.05 eV per atom and volumes by 1.5% on average. Its competing phases and elements may have used any of our builds. Put on one zero, their energies agreed within 0.13 meV per atom in nine of ten, but about one magnetic run in fifty ended in another state."}, "notes": ["A learned potential took the relaxation's first steps, and DFT finished it. No distortion of lower symmetry was looked for, except any that an order of spins or orbitals brings, so the crystal may be unstable against one.", "The values with spin–orbit coupling rest on a further run, with no atom moved. All the others leave it out. In our tests on six compounds, our DFT code and VASP differed by 0.01 eV per atom on average in the coupling's effect on the formation energy.", "The hull is built from a list of measured and predicted phases of these elements, in the same method. Most of those were relaxed by a learned potential and then loosely by DFT, which in a few left the potential's cell as it was.", "In our tests the cohesive energies of 22 transition metals missed by 0.4 eV per atom on average, and a compound carries its elements' errors in proportion.", "The states at the Fermi level are averaged over about 0.1 eV.", "A label such as Pt1 counts that element's sites, in the structure's order.", "The formation energy is relative to hcp Y (ferromagnetic in r²SCAN, unlike the real metal; the moments lower that metal by about 40 meV per Y atom), ferromagnetic fcc Ni, fcc Pt and diamond Ge.", "Our list of phases has no other structure of this formula, so none was compared."], "caution": "Some of these results are doubtful; see the notes after them.", "structure": {"cell": {"a": 4.172, "c": 10.279}, "sites": [["Y", "2g", 0, 0.5, 0.2382], ["Ni", "1a", 0, 0, 0], ["Pt", "1c", 0.5, 0.5, 0.5], ["Pt", "1d", 0, 0, 0.5], ["Pt", "2g", 0, 0.5, 0.8684], ["Ge", "1b", 0.5, 0.5, 0], ["Ge", "2g", 0, 0.5, 0.6368]], "relaxed_in": "r²SCAN", "before_relaxation": {"source": "a calculated one from the Alexandria database", "space_group": "P-4m2", "cell": {"a": 4.199, "c": 10.414}, "sites": [["Y", "2g", 0, 0.5, 0.2376], ["Ni", "1a", 0, 0, 0], ["Pt", "1c", 0.5, 0.5, 0.5], ["Pt", "1d", 0, 0, 0.5], ["Pt", "2g", 0, 0.5, 0.8669], ["Ge", "1b", 0.5, 0.5, 0], ["Ge", "2g", 0, 0.5, 0.6364]]}}, "values": {"formation_energy_eV_per_atom": -0.878, "energy_above_hull_meV_per_atom": 60, "cohesive_energy_eV_per_atom": 5.6, "band_gap_eV": 0.0, "states_at_fermi_level_per_eV_per_atom": 0.63, "unenhanced_sommerfeld_coefficient_mJ_per_K2_per_mol_of_atoms": 1.47, "density_g_per_cm3": 11.46, "volume_Å3_per_atom": 17.89, "magnetic_order": "none", "formation_energy_with_spin_orbit_eV_per_atom": -0.862, "band_gap_with_spin_orbit_eV": 0.0, "states_at_fermi_level_with_spin_orbit_per_eV_per_atom": 0.65, "dimensions_of_bonding": 3, "is_polar": false, "nearest_neighbours_Å": {"Pt–Ge": 2.38, "Ni–Pt": 2.49, "Y–Pt": 3.15}, "neighbours": {"Y": "8 Pt (4 at 3.15 and 4 at 3.40 Å), 2 Ni at 3.22 Å and 6 Ge at 3.22 Å", "Ni": "4 Pt at 2.49 Å, 4 Ge at 2.95 Å and 4 Y at 3.22 Å [distorted cuboctahedron]", "Pt1 and Pt2": "4 Ge at 2.52 Å, 4 Pt at 2.95 Å and 4 Y at 3.40 Å", "Pt3": "3 Ge (1 at 2.38 and 2 at 2.49 Å), 2 Ni at 2.49 Å and 4 Y at 3.15 Å", "Ge1": "4 Pt at 2.49 Å, 4 Ni at 2.95 Å and 4 Y at 3.22 Å [distorted cuboctahedron]", "Ge2": "5 Pt (1 at 2.38 and 4 at 2.52 Å) and 4 Y at 3.22 Å"}, "lowest_mixture_of_other_formulas": [{"formula": "YPt2Ge", "space_group": "Pnma", "share_of_atoms": 0.64, "formation_energy_eV_per_atom": -1.101, "structure_is_by_analogy": true}, {"formula": "YPt2Ge2", "space_group": "P2_1/c", "share_of_atoms": 0.2, "formation_energy_eV_per_atom": -0.951, "structure_is_by_analogy": true}, {"formula": "Ni5Ge3", "space_group": "C2/c", "share_of_atoms": 0.16, "formation_energy_eV_per_atom": -0.27, "structure_is_from": "the Materials Project"}], "energy_above_that_mixture_meV_per_atom": 60}, "notes_on_the_results": {"notes": ["In a separate calculation of its elastic constants at 0 K, a strain lowered the structure's energy, so it came out mechanically unstable. These values are for it undistorted.", "No lower state came from starting with parallel or opposed spins. The first, coarse run had moments, which died in the relaxation."]}, "run_times": {"relaxation_and_ground_state": ["The learned potential PET-OMat, first guess at the structure, which DFT may not use (10 atoms): 10 s on 4 vCPUs (AMD EPYC).", "Our DFT code, r²SCAN single point, 8 runs (10 atoms): from 18 s (200 k-points, light settings) to 42 s (196 k-points, spin-polarised, light settings) on 4 vCPUs (Intel Xeon), summing to 3.9 min.", "Our DFT code, r²SCAN single point, 3 runs (20 atoms, spin-polarised, light settings): from 29 s (100 k-points) to 76 s (128 k-points) on 16 vCPUs (Intel Xeon), summing to 2.9 min.", "Our DFT code, r²SCAN relaxation, 3 runs (10 atoms, 5 steps): from 24 s (486 k-points) to 70 s (256 k-points, spin-polarised) on 16 vCPUs (Intel Xeon), summing to 2.0 min.", "Our DFT code, r²SCAN single point with band energies (10 atoms, 256 k-points, bands at 126 k-points): 22 s on 16 vCPUs (Intel Xeon).", "Our DFT code, r²SCAN single point with density of states (10 atoms, 147 k-points, 1,176-point k-mesh for the density of states): 61 s on 4 vCPUs (Intel Xeon).", "Our DFT code, r²SCAN+SOC single point with density of states (10 atoms, 147 k-points, 1,176-point k-mesh for the density of states): 78 s on 16 vCPUs (Intel Xeon).", "Together these used 2.1 vCPU-hours."]}}